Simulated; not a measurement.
{"formula": "Cs2RbSb2Br9", "space_group": "P-3m1", "property": "spin–orbit splittings at the band edges", "method": {"name": "r²SCAN with spin–orbit coupling", "program": "dft", "known_error": "In our tests on 11 semiconductors with no atom heavier than tellurium, r²SCAN's split-off energies were typically 5% under the measured ones (in Carrier and Wei, arXiv:cond-mat/0403409), while its gaps are usually too narrow, and its spin splittings have had only one test against measurement (Sakano et al., arXiv:1205.3005)."}, "notes": ["The bands, and so the gap, were made self-consistent with spin–orbit coupling, with no atom moved.", "The crystal has an inversion, which with time reversal keeps every level twofold, so no band's spins are split.", "Coordinates of k are in the reciprocal axes of the conventional cell.", "The remaining notes are on the crystal's structure and ground state.", "The gap of a halide in r²SCAN+rVV10 is typically 25 to 35% too narrow, by our tests.", "With spin–orbit coupling a gap in r²SCAN+rVV10 is usually too narrow, so it needn't be nearer the real one than the gap without."], "structure": {"cell": {"a": 7.789, "c": 9.672}, "sites": [["Cs", "2d", "1/3", "2/3", 0.3314], ["Rb", "1a", 0, 0, 0], ["Sb", "2d", "1/3", "2/3", 0.8089], ["Br", "3e", 0.5, 0, 0], ["Br", "6i", 0.1662, 0.8338, 0.6616]], "relaxed_in": "r²SCAN+rVV10", "starting_structure": "a calculated one, made by putting other elements into a structure from the Materials Project or the Crystallography Open Database and relaxing it with the learned potential PET-OMat"}, "values": {"r²SCAN_gap_without_the_coupling_eV": 2.03, "r²SCAN_gap_with_the_coupling_eV": 1.92, "valence_top_at": "near k = (0.08, 0.04, 0)", "conduction_bottom_at": "A", "valence_spin_splitting_meV": 0, "valence_spin_splitting_coefficient_α_eV_Å": 0, "conduction_spin_splitting_meV": 0, "conduction_spin_splitting_coefficient_α_eV_Å": 0}, "ground_state": {"method": "r²SCAN+rVV10", "program": "dft", "energy_above_hull_meV_per_atom": 6, "magnetic_order": "none"}, "notes_on_the_results": {"notes": ["Without the coupling, the conduction edge at Γ has three levels within 673 meV. With it, the second pair of levels there lies 674 meV higher than the first, and the third 890 meV higher. The closest fit to one threefold level has a split-off energy of 437 meV. That doesn't count as a value, since levels so far apart may be unrelated, and fit by chance.", "Without the coupling, the valence edge isn't a threefold level that lies clear of the other bands, so it gets no split-off energy."]}, "run_times": {"this_property": ["r²SCAN single point, 2 runs (14 atoms): 11 s (18 k-points) and 17 s (100 k-points) on 4 vCPUs (Intel Xeon).", "r²SCAN single point with band energies (14 atoms, 18 k-points, bands at 44 k-points): 7 s on 16 vCPUs (AMD EPYC).", "r²SCAN single point with band energies, 2 runs (14 atoms, 18 k-points): 21 s (bands at 12 k-points) and 24 s (bands at 15 k-points) on 4 vCPUs (Intel Xeon).", "r²SCAN+SOC single point with band energies (14 atoms, 18 k-points, with a search for the band edges over many further k-points): 13 s on 16 vCPUs (Intel Xeon).", "Together these used 10 vCPU-minutes."]}}